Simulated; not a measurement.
{"step": "CH2NH2* → CH2* + NH2*", "face": "hexagonal MoSi₂(10-11)", "about": "Part of a network of reactions for the thermal atomic layer deposition of MoSi2 on itself. The slab was cut from the crystal at rev-vdW-DF2's lattice (a = 4.612, c = 6.600 Å), and is 6.8 Å thick, with its lowest 45% of atoms held and Si outermost. In rev-vdW-DF2 it had the lowest surface energy, by only 0.7%, of 24 endings of 6 low-index faces that aren't polar, each in its smallest cell, at chemical potentials midway between those of the film's equilibria with its two neighbouring solids. In rev-vdW-DF2's tests of this slab with Cl, CO and an adatom, a finer k-mesh than the energies' moved an energy of adsorption by up to 0.02 eV (1.5%), a wider cell (where the site was the same) by 0.02 eV (1.3%), and more held layers by 0.03 eV (2.0%), where the percentages are of those energies' mean size. The solid MoSi2 of a cycle's reactions is the usual form, against which this one's static energy is +0.028 eV an atom in rev-vdW-DF2. The film is taken to be this form of the crystal, though it may grow in another, or be amorphous.", "method": "Plane-wave PAW DFT in our DFT code. rev-vdW-DF2 made the structures and vibrations, from starts that learned potentials proposed, and r²SCAN+rVV10, optB88-vdW and RPBE are single points on those structures. optB88-vdW is close kin to rev-vdW-DF2, so their agreement shows little, and RPBE has no dispersion, so it binds large fragments too weakly. A star marks what is adsorbed. Each fragment is alone in its cell on a clean face, where a film that grows is crowded and rough. Energies are electronic, with no zero-point energy unless they say so. The slab is Mo18Si42, with its lowest 27 atoms held, in a cell of 1.07 nm² by 22.5 Å, with a dipole correction. Its k-mesh is 2×2 shifted for structures and 3×3 for energies, which are extrapolated from a Gaussian smearing of 0.2 eV. Each energy had a search for lower electronic states. rev-vdW-DF2's also tested for a magnet, and the other methods have spin only where it found one. Wavenumbers are with the slab held still, so by the reduced mass the stretch of a bond to one of its atoms is too low, by up to about half where that atom is much the lighter. Reactants and products are each at their lowest found, and apart, from runs that aren't among those timed here. Atoms count as bonded within 1.22 times the sum of their covalent radii plus 0.1 Å, and hollows of different stacking aren't told apart.", "search": "The learned potential PET-MAD began 18 scans and 40 guesses with the bonds half made, and refined the lowest, which it also tried at 24 other places. Another learned potential climbed from 32 copies of the lowest tops. DFT tried 4 of the lowest paths, and a lower one may exist. Moves between sites and conformers are taken to be faster than the step. One calculator jumped between all these structures, which is the likely cause of any warning on its trajectory's energy.", "known_errors": ["Against 15 barriers of small molecules on Ru, Rh, Ir and NiAl, derived from measurements (three are those of functionals that match molecular beams, one of them RPBE), the mean absolute error was 0.41 eV (46% of the mean size) in rev-vdW-DF2, 0.50 (55%) in r²SCAN+rVV10, 0.35 (39%) in optB88-vdW and 0.16 (18%) in RPBE. On average rev-vdW-DF2 put the 7 from the gas 0.56 eV (77%) too low, the 5 splittings on the surface 0.29 eV (31%) too low and the 3 recombinations 0.28 eV (22%) too high. In rev-vdW-DF2, 29 differences between them of over 0.2 eV (0.87 on average) were 58% off, and 86% had the right sign. So rev-vdW-DF2 missed our pass mark (0.2 eV and 25%, with differences under 50% off and 85% right in sign). RPBE met it. Trends between faces are barely tested. No measured case had a halogen, a precursor or a large ligand, or was on Mo or a silicide.", "A random 162 steps were searched again on PET-MAD alone, about three times as hard and from another seed. In rev-vdW-DF2 its top was over 0.1 eV lower (about 14% of a typical barrier) in 24, and that much higher in 11. Only 10 of the lower ones were converged saddles that lead to the products, and those were at most 0.5 eV lower.", "As a test of the program alone, VASP made r²SCAN+rVV10 single points on the same structures for 1099 steps of smaller fragments without spin. Its barriers differed from our DFT code's by a mean 0.004 eV (0.6% of their mean size), and by at most 0.03."], "outcome": "The top is a saddle that was converged on DFT's forces, with a negative curvature along its mode. DFT relaxations from its two sides gave the structures before and after it. Those could stop at 0.05 eV/Å, so either may be a shelf and no true minimum.", "top_above_the_reactants_eV": {"rev-vdW-DF2": 1.2, "r²SCAN+rVV10": 1.3, "optB88-vdW": 1.18, "RPBE": 1.11, "range": "0.19 eV, 16% of their mean size (0.12 eV without RPBE)"}, "reaction_energy_eV": {"rev-vdW-DF2": -1.13, "r²SCAN+rVV10": -1.26, "optB88-vdW": -1.14, "RPBE": -1.16, "range": "0.13 eV, 11% of their mean size (0.13 eV without RPBE)", "signs": "agree"}, "rates": {"about": "By transition-state theory, at kT/h over the highest in free energy of the top and the two sides, with no tunnelling, diffusion or count of equivalent paths. Where two fragments meet, a constant is per site, and is to be multiplied by both coverages. The adsorbate's atoms vibrate harmonically on a rigid slab, with imaginary modes and those under 50 cm⁻¹ raised to that, which understates the entropy of what is loosely bound.", "°C": [200, 300, 400], "forward": {"rev-vdW-DF2_zero_point_change_to_the_top_eV": -0.16, "rev-vdW-DF2_prefactor_over_the_top_at_300_°C_per_s": "2.9e+13", "log10_rate_constant_per_s": {"rev-vdW-DF2": [2.2, 4.3, 5.7], "r²SCAN+rVV10": [1.1, 3.4, 5.0], "optB88-vdW": [2.4, 4.5, 5.9], "RPBE": [3.2, 5.1, 6.4], "range": [2.1, 1.7, 1.4], "range_without_RPBE": [1.3, 1.1, 0.9]}}, "backward": {"rev-vdW-DF2_zero_point_change_to_the_top_eV": -0.07, "rev-vdW-DF2_prefactor_over_the_top_at_300_°C_per_s": "3.3e+13", "log10_rate_constant_per_s": {"rev-vdW-DF2": [-10.7, -6.4, -3.3], "r²SCAN+rVV10": [-13.1, -8.4, -5.1], "optB88-vdW": [-10.5, -6.3, -3.2], "RPBE": [-10.0, -5.8, -2.9], "range": [3.1, 2.6, 2.2], "range_without_RPBE": [2.6, 2.1, 1.9]}}}, "in_rev-vdW-DF2": {"apart": {"CH2NH2*": "C to 1 Si; N to 1 Mo", "CH2*": "C to 2 Si", "NH2*": "N to 1 Mo and 1 Si"}, "along_the_path": {"before": {"eV_against_the_top_on_the_structures_mesh": -1.02, "parting_C1–N4_Å": 1.5, "bonded": "C to 1 Si; N to 1 Si"}, "top": {"eV_against_the_top_on_the_structures_mesh": 0.0, "parting_C1–N4_Å": 2.24, "bonded": "C to 1 Si; N to 1 Si"}, "after": {"eV_against_the_top_on_the_structures_mesh": -1.6, "parting_C1–N4_Å": 3.87, "bonded": "C to 2 Si; N to 1 Si"}}, "at_the_top": {"bonds_to_the_slab_Å": {"C1–Si(s)": [1.81], "N4–Si(s)": [1.82]}, "own_bonds_Å": {"C1–H2": 1.09, "C1–H3": 1.09, "N4–H5": 1.03, "N4–H6": 1.02}, "bader_charge_e": -1.17, "bader_charges_e": {"C1": -0.75, "H2": 0.07, "H3": 0.06, "N4": -1.31, "H5": 0.37, "H6": 0.38}, "work_function_eV": {"clean": 5.07, "with_it": 4.32}, "largest_move_of_a_slab_atom_Å": 0.2, "wavenumbers_cm-1": "347i 118 155 179 398 499 581 637 675 706 801 841 1317 1486 3017 3117 3343 3453", "structure_Å": "C1 0.00 0.00 1.54; H2 1.01 0.26 1.86; H3 -0.69 -0.25 2.35; N4 -1.01 1.99 1.31; H5 -1.79 2.01 1.97; H6 -0.32 2.70 1.55; Si(s) -0.38 -0.56 -0.14; Si(s) -1.51 1.93 -0.45"}}, "doubts": ["Some of these results are doubtful; see the notes after them."], "notes_on_the_results": {"doubts": ["CH2NH2* moves an atom of the slab by 0.87 Å, so it doesn't simply lie on the face as that was cut."]}, "run_times": ["a search for a fragment's poses with the learned potential PET-MAD (66 atoms): 123 s on 16 vCPUs (AMD EPYC).", "a search for a step's saddles with the learned potential PET-MAD (66 atoms): 1,521 s on 16 vCPUs (Intel Xeon).", "rev-vdW-DF2 search for a saddle and its ends in our DFT code, with the learned potential PET-MAD choosing the steps, 2 runs (66 atoms): 461 to 734 s each on 16 vCPUs (AMD EPYC, Intel Xeon).", "rev-vdW-DF2 relaxation of a slab in our DFT code (60 atoms): 35 s on 16 vCPUs (Intel Xeon).", "rev-vdW-DF2 single point on a slab in our DFT code, with a search for lower electronic states, 3 runs (60 to 66 atoms): 17 to 208 s each on 16 vCPUs (AMD EPYC, Intel Xeon).", "r²SCAN+rVV10 single point on a slab in our DFT code, with a search for lower electronic states, 2 runs (60 to 66 atoms): 61 to 141 s each on 16 vCPUs (AMD EPYC, Intel Xeon).", "optB88-vdW single point on a slab in our DFT code, with a search for lower electronic states, 2 runs (60 to 66 atoms): 51 to 101 s each on 16 vCPUs (AMD EPYC, Intel Xeon).", "RPBE single point on a slab in our DFT code, with a search for lower electronic states, 2 runs (60 to 66 atoms): 23 to 34 s each on 16 vCPUs (AMD EPYC, Intel Xeon).", "searches for saddles and their ends with a learned potential, and not DFT (66 atoms): 21 s on one shared H100.", "rev-vdW-DF2 force constants of an adsorbate by finite differences in our DFT code (66 atoms): 313 s on 16 vCPUs (AMD EPYC)."]}